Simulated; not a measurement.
{"material": "amorphous SiO₂/largely crystalline HfO₂ with an oxide layer of 75% Ge and 25% Al", "family": "dipole layers between amorphous silica and largely crystalline hafnia", "design": {"dopant": "Ge", "codopant": "Al", "share": 25}, "added_cations_1e14_per_cm2": {"Al": 1.81, "Ge": 5.44}, "method": "Learned potentials made this structure. NEP89 quenched the two films, and PET-MAD relaxed them, and then, with every mass set to 25 u, melted the middle of the stack at 5000 K, held it at 3200 K for 4.5 ps, cooled it to 1400 K in 9 ps and then to 100 K, and relaxed it. r²SCAN at 500 eV (PAW, Γ point, dipole correction) then relaxed it for up to 12 steps, towards 0.12 eV/Å. Atoms tagged 0 stayed where the potentials put them, and those tagged 2 moved as one body. The undoped stacks' and crystalline oxides' values were calculated beforehand in the DFT code, with the same PAW files. A threshold shift is the vacuum step of a blank, which is the same stack with a layer of HfO₂, less this stack's.", "check_against_measurements": "This method missed its check: for six elements, differences between mean shifts were 0.32 V off, where 0.25 was allowed and predicting no change gives 0.44. That supports a large change's direction, and not its size. The other quantities are unchecked. Measured with Al alone, in other stacks: +40 mV for each 10¹⁴/cm² (Suarez-Segovia et al., IEEE Electron Device Letters), and +0.12 V for 0.56 nm of its oxide (Zheng et al., IEEE Transactions on Electron Devices, 2022). No measured shift was compared for Ge.", "limits": "There is no silicon channel, gate metal or fixed charge, and the layer was put at the interface by hand. The potentials have no explicit long-range electrostatics. PET-MAD's energies favour large dipoles more than r²SCAN's do, so it probably exaggerates differences between layers. The slab's free faces can set its gap. The melt's height is fixed by an assumed volume for each oxide, which the added thickness mostly repeats.", "note": "This is one small glass. Its step scatters from glass to glass by 0.6 to 1.2 V, depending on the layer, so only the mean of many is a prediction. A state's shares are as the DFT code divides it among the atoms, and another division would give other shares.", "zero_of_the_shifts": "The blank only adds HfO₂ to HfO₂, which should shift nothing, yet its vacuum step lies 0.26 ± 0.05 V from that of the stack with no layer, for an unknown cause. So the zero of these shifts is unsure by about that much, and those from the blank were mostly more negative than the measured ones.", "threshold_shift_of_all_cells_V": {"mean": 0.017, "standard_error": 0.077, "cells": 126, "mean_from_the_stack_with_no_layer": 0.277}, "r2SCAN": {"vacuum_step_hafnia_less_silica_eV": -2.425, "slab_gap_eV": 3.94, "highest_filled_state_shares": {"O": 0.97, "Si": 0.03, "Hf": 0.0, "Ge": 0.0, "Al": 0.0}, "lowest_empty_state_shares": {"O": 0.4, "Si": 0.0, "Hf": 0.59, "Ge": 0.01, "Al": 0.0}, "threshold_shift_V": 1.087, "largest_force_left_eV_per_angstrom": 0.304, "dopants": {"Al": {"effective_coordination_number": 4.35, "oxygen_bond_angstrom": 1.812, "share_of_its_oxygens_on_Si": 0.38, "share_of_its_oxygens_on_Hf": 0.38}, "Ge": {"effective_coordination_number": 4.12, "oxygen_bond_angstrom": 1.757, "share_of_its_oxygens_on_Si": 0.48, "share_of_its_oxygens_on_Hf": 0.35}}, "Si_O_Si_bridges": 39, "oxygens_on_one_Si": 18, "O_O_bonds": 0}, "structure_from_the_learned_potentials": {"cell_angstrom": [10.5, 10.5, 29.0], "elements": "O Si O O O O Si O O O Si O O O Si O O Si O Si O Si O O O Si O Si Si O Si Si O O O O Si O O O O O Si O O O O O Si Si Si Si O O O O O O O O Si O O Si Si Si O O Si O Si O Hf O O O Hf Hf Hf O O O Hf Hf O O O Hf Hf O O Hf O O O O Hf O O Hf Hf Hf O O O O O O Hf O Hf O O O O O Hf O Hf Hf O Hf O Hf O O O O O O Hf O Hf O O O O O Hf Hf O O O O Ge O O O O O O Al O Al O O O O O Ge Ge Ge O O O Ge Ge", "tags": "10101111011001011011101010001011110111000010000100101010010000010110110022222221112212211212111112211222112221112121212121212121221122121211121111111111111111111111111", "positions_angstrom": [[7.514, 4.454, 18.202], [9.276, 6.598, 8.755], [2.506, 0.418, 11.134], [2.996, 5.014, 5.038], [7.716, 1.278, 11.211], [7.824, 8.136, 12.147], [8.251, 4.634, 11.76], [10.251, 0.376, 11.92], [1.563, 6.036, 6.769], [8.713, 6.496, 10.228], [1.249, 1.155, 11.972], [9.256, 2.443, 7.323], [2.486, 1.594, 8.763], [10.379, 8.046, 11.606], [8.118, 1.306, 7.212], [6.536, 9.635, 10.218], [2.388, 6.995, 12.183], [5.619, 5.34, 8.309], [3.405, 3.282, 15.614], [3.42, 0.635, 9.792], [5.984, 0.798, 17.474], [3.418, 9.474, 7.292], [1.701, 4.859, 13.575], [8.483, 7.932, 8.237], [9.802, 4.566, 14.813], [4.455, 5.193, 5.741], [5.246, 6.572, 5.379], [1.819, 4.564, 6.106], [6.517, 10.107, 14.234], [4.248, 5.209, 7.399], [0.612, 5.502, 14.638], [0.47, 3.72, 10.28], [9.484, 2.07, 13.457], [9.369, 3.961, 10.734], [0.328, 7.123, 8.702], [5.241, 7.262, 11.347], [8.799, 0.955, 12.452], [1.475, 4.868, 10.904], [0.644, 3.569, 8.61], [4.739, 2.2, 7.455], [10.146, 8.079, 6.328], [4.772, 8.794, 6.717], [9.015, 7.21, 11.661], [6.522, 4.073, 7.79], [7.016, 1.912, 6.178], [3.622, 9.763, 8.895], [6.17, 6.789, 7.837], [4.993, 1.174, 10.138], [5.922, 2.996, 6.699], [5.887, 7.631, 6.464], [6.628, 0.771, 10.046], [8.675, 8.676, 6.811], [1.755, 1.7, 13.414], [8.685, 10.321, 6.86], [0.947, 2.387, 10.973], [0.257, 4.085, 6.003], [2.465, 3.141, 6.627], [9.054, 5.844, 12.528], [2.119, 8.528, 7.146], [7.323, 1.287, 8.626], [10.026, 3.853, 7.456], [3.101, 0.407, 6.559], [5.366, 3.873, 5.439], [5.255, 5.65, 11.217], [0.922, 7.451, 7.208], [3.773, 4.392, 16.698], [6.782, 5.113, 11.253], [9.201, 5.213, 7.856], [2.401, 5.364, 12.165], [4.91, 5.236, 9.715], [3.167, 1.871, 7.307], [7.318, 8.254, 5.974], [9.764, 2.375, 22.432], [8.409, 9.379, 23.893], [3.158, 5.875, 23.902], [8.409, 5.874, 23.894], [9.777, 5.874, 22.425], [7.107, 4.122, 23.531], [9.777, 9.376, 22.424], [2.654, 4.459, 17.906], [4.23, 9.542, 20.316], [1.148, 5.625, 16.155], [1.862, 7.624, 23.532], [7.114, 7.625, 23.524], [7.142, 7.404, 18.171], [8.35, 0.639, 21.942], [5.959, 2.377, 23.96], [8.643, 4.154, 19.846], [8.508, 7.491, 19.783], [3.101, 4.117, 21.951], [4.46, 7.239, 18.464], [1.854, 0.627, 23.539], [7.21, 5.887, 20.221], [1.673, 9.306, 19.687], [4.533, 5.547, 20.267], [9.498, 9.32, 20.277], [8.584, 0.634, 19.621], [0.706, 2.375, 23.962], [5.63, 4.123, 22.147], [2.365, 0.776, 19.856], [0.872, 5.797, 18.084], [4.524, 5.875, 22.43], [0.381, 4.122, 22.149], [5.969, 5.88, 23.952], [0.795, 2.353, 16.183], [9.455, 2.369, 20.376], [3.113, 7.627, 21.948], [5.628, 0.629, 22.148], [4.512, 2.376, 22.439], [0.501, 0.825, 18.635], [3.02, 7.762, 19.807], [1.957, 5.949, 19.855], [5.97, 9.374, 23.954], [4.778, 9.093, 16.894], [5.639, 7.627, 22.136], [6.941, 2.042, 19.531], [7.107, 0.628, 23.531], [6.905, 9.863, 19.523], [4.524, 9.377, 22.432], [6.94, 9.219, 17.324], [3.15, 2.378, 23.92], [0.299, 9.223, 18.072], [8.351, 4.116, 21.943], [3.033, 4.065, 19.89], [0.717, 5.879, 23.956], [0.68, 9.547, 16.208], [3.158, 9.378, 23.904], [1.712, 2.624, 19.977], [0.38, 0.629, 22.148], [3.099, 0.639, 21.953], [6.928, 2.708, 17.373], [4.168, 5.928, 16.252], [1.856, 4.122, 23.538], [8.401, 2.377, 23.911], [9.691, 5.837, 20.272], [0.391, 7.626, 22.139], [7.602, 2.995, 15.607], [8.364, 7.627, 21.938], [5.366, 0.687, 19.509], [5.912, 5.775, 18.754], [2.12, 7.661, 17.804], [0.716, 9.372, 23.955], [0.33, 7.042, 14.177], [8.823, 9.796, 17.854], [1.08, 7.906, 12.846], [7.663, 3.748, 12.974], [8.802, 1.933, 17.834], [10.342, 4.01, 18.386], [7.869, 0.144, 13.502], [4.005, 5.01, 12.076], [3.006, 8.116, 15.238], [4.49, 0.331, 16.433], [5.521, 0.622, 14.991], [2.158, 2.136, 15.053], [5.129, 3.965, 17.612], [10.01, 7.345, 18.302], [3.617, 0.744, 18.282], [5.607, 9.419, 13.047], [2.896, 0.519, 15.578], [2.012, 9.539, 15.109], [6.244, 8.642, 11.631], [8.683, 3.343, 14.306], [1.54, 9.483, 13.43], [7.112, 9.1, 15.398], [4.271, 2.299, 20.312], [3.694, 7.596, 16.789], [0.034, 2.335, 17.706]]}, "structure_after_r2SCAN": {"cell_angstrom": [10.5, 10.5, 29.0], "elements": "O Si O O O O Si O O O Si O O O Si O O Si O Si O Si O O O Si O Si Si O Si Si O O O O Si O O O O O Si O O O O O Si Si Si Si O O O O O O O O Si O O Si Si Si O O Si O Si O Hf O O O Hf Hf Hf O O O Hf Hf O O O Hf Hf O O Hf O O O O Hf O O Hf Hf Hf O O O O O O Hf O Hf O O O O O Hf O Hf Hf O Hf O Hf O O O O O O Hf O Hf O O O O O Hf Hf O O O O Ge O O O O O O Al O Al O O O O O Ge Ge Ge O O O Ge Ge", "tags": "10101111011001011011101010001011110111000010000100101010010000010110110022222221112212211212111112211222112221112121212121212121221122121211121111111111111111111111111", "positions_angstrom": [[7.993, 3.388, 18.099], [9.276, 6.598, 8.755], [2.62, 0.29, 11.074], [2.996, 5.014, 5.038], [7.826, 1.01, 11.159], [8.168, 8.395, 11.96], [8.365, 4.538, 11.834], [10.433, 0.035, 11.816], [1.563, 6.036, 6.769], [8.731, 6.466, 10.234], [1.351, 0.942, 11.89], [9.256, 2.443, 7.323], [2.486, 1.594, 8.763], [10.638, 7.706, 11.605], [8.118, 1.306, 7.212], [6.424, 9.53, 10.194], [2.68, 6.646, 12.075], [5.619, 5.34, 8.309], [3.883, 2.562, 15.348], [3.478, 0.632, 9.754], [6.675, -0.275, 17.501], [3.418, 9.474, 7.292], [2.044, 4.444, 13.447], [8.483, 7.932, 8.237], [10.16, 4.206, 14.716], [4.455, 5.193, 5.741], [5.246, 6.572, 5.379], [1.819, 4.564, 6.106], [6.987, 9.917, 14.276], [4.248, 5.209, 7.399], [1.034, 5.041, 14.582], [0.598, 3.586, 10.277], [9.755, 2.004, 13.004], [9.583, 3.988, 10.863], [0.328, 7.123, 8.702], [5.69, 7.023, 11.703], [9.019, 0.728, 12.286], [1.789, 4.571, 10.814], [0.644, 3.569, 8.61], [4.739, 2.2, 7.455], [10.146, 8.079, 6.328], [4.772, 8.794, 6.717], [9.136, 7.166, 11.641], [6.522, 4.073, 7.79], [7.016, 1.912, 6.178], [3.622, 9.763, 8.895], [6.17, 6.789, 7.837], [5.049, 1.162, 10.11], [5.922, 2.996, 6.699], [5.887, 7.631, 6.464], [6.648, 0.666, 10.011], [8.675, 8.676, 6.811], [1.951, 1.295, 13.346], [8.685, 10.321, 6.86], [0.944, 2.184, 10.932], [0.257, 4.085, 6.003], [2.465, 3.141, 6.627], [8.896, 5.892, 12.6], [2.119, 8.528, 7.146], [7.323, 1.287, 8.626], [10.026, 3.853, 7.456], [3.101, 0.407, 6.559], [5.366, 3.873, 5.439], [5.506, 5.47, 11.252], [0.922, 7.451, 7.208], [4.314, 3.59, 16.469], [6.928, 4.711, 11.102], [9.201, 5.213, 7.856], [2.718, 5.022, 12.074], [4.971, 5.422, 9.743], [3.167, 1.871, 7.307], [7.318, 8.254, 5.974], [10.447, 1.432, 22.229], [9.092, 8.436, 23.69], [3.841, 4.932, 23.7], [9.092, 4.932, 23.691], [10.46, 4.931, 22.222], [7.79, 3.18, 23.328], [10.46, 8.433, 22.221], [3.215, 3.632, 17.702], [4.938, 8.541, 20.142], [1.637, 4.961, 16.066], [2.545, 6.682, 23.329], [7.797, 6.683, 23.321], [7.758, 6.462, 17.864], [9.033, -0.304, 21.739], [6.642, 1.434, 23.757], [9.247, 3.227, 19.652], [9.071, 6.663, 19.549], [3.784, 3.175, 21.748], [5.067, 6.334, 18.233], [2.537, -0.316, 23.336], [7.848, 5.032, 19.982], [2.368, 8.442, 19.575], [5.212, 4.631, 20.063], [10.22, 8.397, 20.093], [9.239, -0.297, 19.454], [1.389, 1.432, 23.759], [6.312, 3.18, 21.944], [3.005, -0.074, 19.7], [1.42, 4.885, 18.015], [5.207, 4.933, 22.227], [1.064, 3.18, 21.946], [6.652, 4.938, 23.749], [1.357, 1.505, 16.081], [10.114, 1.454, 20.178], [3.796, 6.684, 21.745], [6.311, -0.314, 21.945], [5.195, 1.434, 22.236], [1.061, -0.069, 18.536], [3.683, 6.849, 19.617], [2.622, 5.029, 19.708], [6.653, 8.431, 23.751], [5.342, 8.241, 16.632], [6.322, 6.684, 21.933], [7.591, 1.019, 19.486], [7.79, -0.315, 23.328], [7.614, 8.772, 19.468], [5.207, 8.434, 22.229], [7.576, 8.348, 17.108], [3.833, 1.435, 23.717], [0.96, 8.304, 18.009], [9.034, 3.173, 21.74], [3.736, 3.173, 19.654], [1.4, 4.936, 23.753], [1.332, 8.831, 16.204], [3.841, 8.435, 23.701], [2.37, 1.773, 19.747], [1.063, -0.313, 21.946], [3.782, -0.304, 21.75], [7.434, 1.71, 17.089], [4.705, 5.115, 16.01], [2.539, 3.18, 23.336], [9.084, 1.434, 23.708], [10.324, 4.908, 20.055], [1.074, 6.683, 21.936], [8.219, 2.36, 15.504], [9.047, 6.685, 21.735], [6.081, -0.328, 19.464], [6.558, 4.879, 18.51], [2.714, 6.821, 17.686], [1.399, 8.43, 23.752], [0.713, 6.586, 14.166], [9.428, 8.826, 17.713], [1.353, 7.475, 12.792], [7.826, 3.682, 13.106], [9.33, 0.969, 17.621], [10.875, 3.095, 18.2], [8.245, 0.109, 13.567], [4.318, 4.698, 12.066], [3.474, 7.328, 15.067], [4.997, -0.47, 16.46], [6.138, 0.393, 15.294], [2.66, 1.39, 14.909], [5.65, 3.078, 17.368], [10.603, 6.458, 18.156], [4.255, -0.158, 18.124], [5.935, 9.398, 13.128], [3.519, -0.221, 15.38], [2.57, 8.813, 15.012], [6.456, 8.585, 11.666], [9.029, 3.042, 14.16], [1.92, 8.993, 13.415], [7.628, 8.721, 15.202], [4.912, 1.333, 20.124], [4.24, 6.763, 16.576], [0.561, 1.406, 17.562]]}, "run_times": ["melt and quench of 2 cells with the learned potential PET-MAD, 64 runs (167 atoms): 1,915 to 5,042 s each on 4 vCPUs (AMD EPYC, Intel Xeon).", "r²SCAN relaxation, 128 runs (167 atoms): 102 to 1,306 s each on 16 vCPUs (AMD EPYC, Intel Xeon).", "HSE06 single point, 4 runs (167 atoms): 376 to 426 s each on 16 vCPUs (AMD EPYC)."]}